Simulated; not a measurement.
{"formula": "Sr2IrO4", "space_group": "I4_1/acd", "property": "phonon spectrum", "method": {"name": "harmonic phonons by finite displacements in r²SCAN", "program": "The DFT code for the forces and phonopy 4.13 for the interpolation, with our own scripts for the force constants and sums", "known_error": "In our tests on crystals that r²SCAN makes magnetic metals, the highest optical frequency at Γ, without any longitudinal shift, was typically 4% from the measured one and at worst 19% (12 crystals), but it gave a stable ferromagnet (hcp Co) a large imaginary mode in two programs."}, "notes": ["The force constants are from frozen waves at 4 distinct wavevectors, on a superlattice that is at least 10 Å across. The softest waves were calculated again with more k-points.", "The electrons are smeared by 0.15 eV, which weakens any anomaly that comes from the Fermi surface.", "The sums over the modes are given whether or not the crystal survives to each temperature, and leave out anharmonicity, thermal expansion, the electrons' part and the spins' part.", "The k-points can move a metal's low modes far: in our tests a denser mesh raised one by half in one metal, and made a large imaginary one real in another.", "The spectrum is that of this magnetic state, and weak moments that the real metal lacks could hide an instability.", "An instability that the Fermi surface causes between the calculated wavevectors could be missed, as could a weak one to a uniform strain.", "The Debye temperature is that of a Debye spectrum with the same mean frequency, and can lie far from the usual one, which rests on the sound waves.", "Wavevectors q are in the reciprocal axes of the conventional cell.", "The values leave out spin–orbit coupling.", "The remaining notes are on the crystal's structure and ground state.", "Without a U, r²SCAN can turn an insulating oxide or halide with moments into a metal.", "The magnetic orders were compared without spin–orbit coupling, which is strong on Ir, and can change which is lowest.", "r²SCAN can give a metal moments that are too large, or that the real one lacks, and can choose the wrong order."], "caution": "Some of these results are doubtful; see the notes after them.", "values": {"has_imaginary_modes": false, "highest_frequency_cm-1": 702, "optical_frequencies_at_gamma_cm-1": [45, 45, 58, 58, 71, 71, 97, 97, 100, 100, 109, 109, 114, 114, 115, 133, 133, 135, 135, 136, 136, 149, 149, 151, 176, 180, 183, 183, 188, 196, 196, 200, 200, 206, 206, 214, 214, 224, 224, 231, 231, 251, 259, 282, 282, 292, 292, 316, 316, 316, 316, 330, 330, 330, 330, 356, 356, 372, 380, 380, 384, 384, 384, 384, 386, 456, 474, 474, 484, 484, 498, 556, 571, 658, 658, 658, 658, 659, 659, 702, 702], "frequencies_at_zone_boundary_cm-1": {"q = (0, 0, 1)": [27, 27, 30, 30, 62, 62, 69, 69, 71, 71, 94, 94, 102, 102, 109, 109, 116, 116, 125, 125, 130, 130, 143, 143, 170, 170, 171, 171, 172, 172, 182, 182, 187, 187, 201, 201, 207, 207, 215, 215, 222, 222, 237, 237, 252, 252, 288, 288, 288, 288, 309, 309, 321, 321, 329, 329, 330, 330, 355, 355, 381, 381, 383, 383, 385, 385, 385, 385, 472, 472, 478, 478, 486, 486, 563, 563, 658, 658, 658, 658, 659, 659, 701, 701], "q = (1/2, 0, 1/2)": [69, 69, 78, 78, 80, 80, 82, 82, 87, 87, 90, 90, 96, 96, 108, 108, 111, 111, 115, 115, 136, 136, 141, 141, 154, 154, 161, 161, 163, 163, 176, 176, 197, 197, 202, 202, 207, 207, 211, 211, 213, 213, 219, 219, 225, 225, 231, 231, 302, 302, 312, 312, 318, 318, 319, 319, 320, 320, 323, 323, 352, 352, 364, 364, 370, 370, 372, 372, 469, 469, 491, 491, 521, 521, 530, 530, 652, 652, 652, 652, 691, 691, 691, 691], "q = (1/2, 1/2, 0)": [75, 75, 77, 77, 82, 82, 82, 82, 92, 92, 97, 97, 106, 106, 109, 109, 112, 112, 112, 112, 113, 113, 114, 114, 134, 134, 139, 139, 175, 175, 183, 183, 195, 195, 200, 200, 210, 210, 215, 215, 227, 227, 227, 227, 241, 241, 241, 241, 305, 305, 305, 305, 338, 338, 341, 341, 343, 343, 345, 345, 370, 370, 374, 374, 400, 400, 404, 404, 491, 491, 494, 494, 499, 499, 501, 501, 654, 654, 654, 654, 697, 697, 697, 697]}, "dispersion_cm-1": {"(ζ, 0, 0)": {"ζ = 0": [0, 0, 0, 45, 45, 58, 58, 71, 71, 97, 97, 100, 100, 109, 109, 114, 114, 115, 133, 133, 135, 135, 136, 136, 149, 149, 151, 176, 180, 183, 183, 188, 196, 196, 200, 200, 206, 206, 214, 214, 224, 224, 231, 231, 251, 259, 282, 282, 292, 292, 316, 316, 316, 316, 330, 330, 330, 330, 356, 356, 372, 380, 380, 384, 384, 384, 384, 386, 456, 474, 474, 484, 484, 498, 556, 571, 658, 658, 658, 658, 659, 659, 702, 702], "ζ = 1/2*": [67, 69, 75, 79, 81, 82, 83, 84, 87, 88, 89, 89, 95, 98, 103, 110, 110, 111, 114, 118, 134, 139, 140, 141, 154, 160, 161, 163, 163, 164, 166, 181, 195, 196, 203, 205, 206, 208, 210, 211, 213, 215, 218, 220, 221, 225, 229, 234, 300, 307, 308, 314, 318, 318, 319, 320, 320, 320, 321, 324, 348, 360, 361, 364, 369, 370, 372, 373, 465, 479, 479, 498, 517, 526, 526, 531, 652, 652, 652, 652, 691, 691, 691, 691], "ζ = 1": [27, 27, 30, 30, 62, 62, 69, 69, 71, 71, 94, 94, 102, 102, 109, 109, 116, 116, 125, 125, 130, 130, 143, 143, 170, 170, 171, 171, 172, 172, 182, 182, 187, 187, 201, 201, 207, 207, 215, 215, 222, 222, 237, 237, 252, 252, 288, 288, 288, 288, 309, 309, 321, 321, 329, 329, 330, 330, 355, 355, 381, 381, 383, 383, 385, 385, 385, 385, 472, 472, 478, 478, 486, 486, 563, 563, 658, 658, 658, 658, 659, 659, 701, 701]}, "(ζ, ζ, 0)": {"ζ = 0": [0, 0, 0, 45, 45, 58, 58, 71, 71, 97, 97, 100, 100, 109, 109, 114, 114, 115, 133, 133, 135, 135, 136, 136, 149, 149, 151, 176, 180, 183, 183, 188, 196, 196, 200, 200, 206, 206, 214, 214, 224, 224, 231, 231, 251, 259, 282, 282, 292, 292, 316, 316, 316, 316, 330, 330, 330, 330, 356, 356, 372, 380, 380, 384, 384, 384, 384, 386, 456, 474, 474, 484, 484, 498, 556, 571, 658, 658, 658, 658, 659, 659, 702, 702], "ζ = 1/4*": [13, 45, 51, 63, 73, 79, 80, 83, 85, 89, 92, 95, 99, 101, 105, 111, 115, 115, 120, 121, 123, 134, 139, 141, 145, 146, 156, 174, 175, 177, 177, 187, 187, 199, 202, 203, 206, 207, 208, 216, 218, 222, 226, 228, 236, 238, 262, 265, 300, 303, 314, 314, 316, 322, 323, 323, 331, 331, 331, 331, 358, 359, 360, 370, 371, 373, 393, 395, 463, 484, 484, 497, 497, 498, 539, 541, 641, 641, 674, 674, 681, 681, 693, 693], "ζ = 1/2": [75, 75, 77, 77, 82, 82, 82, 82, 92, 92, 97, 97, 106, 106, 109, 109, 112, 112, 112, 112, 113, 113, 114, 114, 134, 134, 139, 139, 175, 175, 183, 183, 195, 195, 200, 200, 210, 210, 215, 215, 227, 227, 227, 227, 241, 241, 241, 241, 305, 305, 305, 305, 338, 338, 341, 341, 343, 343, 345, 345, 370, 370, 374, 374, 400, 400, 404, 404, 491, 491, 494, 494, 499, 499, 501, 501, 654, 654, 654, 654, 697, 697, 697, 697]}, "(0, 0, ζ)": {"ζ = 0": [0, 0, 0, 45, 45, 58, 58, 71, 71, 97, 97, 100, 100, 109, 109, 114, 114, 115, 133, 133, 135, 135, 136, 136, 149, 149, 151, 176, 180, 183, 183, 188, 196, 196, 200, 200, 206, 206, 214, 214, 224, 224, 231, 231, 251, 259, 282, 282, 292, 292, 316, 316, 316, 316, 330, 330, 330, 330, 356, 356, 372, 380, 380, 384, 384, 384, 384, 386, 456, 474, 474, 484, 484, 498, 556, 571, 658, 658, 658, 658, 659, 659, 702, 702], "ζ = 1/2*": [15, 15, 37, 40, 40, 61, 61, 70, 70, 95, 95, 100, 102, 102, 109, 109, 115, 115, 129, 129, 131, 131, 140, 140, 158, 158, 160, 178, 178, 179, 179, 187, 191, 191, 201, 201, 207, 207, 212, 212, 225, 225, 233, 233, 251, 256, 284, 284, 291, 291, 311, 311, 320, 320, 329, 329, 330, 330, 356, 356, 378, 381, 381, 384, 384, 385, 385, 387, 462, 473, 473, 485, 485, 493, 558, 568, 658, 658, 658, 658, 659, 659, 701, 701], "ζ = 1": [27, 27, 30, 30, 62, 62, 69, 69, 71, 71, 94, 94, 102, 102, 109, 109, 116, 116, 125, 125, 130, 130, 143, 143, 170, 170, 171, 171, 172, 172, 182, 182, 187, 187, 201, 201, 207, 207, 215, 215, 222, 222, 237, 237, 252, 252, 288, 288, 288, 288, 309, 309, 321, 321, 329, 329, 330, 330, 355, 355, 381, 381, 383, 383, 385, 385, 385, 385, 472, 472, 478, 478, 486, 486, 563, 563, 658, 658, 658, 658, 659, 659, 701, 701]}}, "density_of_states": {"bin_width_cm-1": 40, "percent_of_modes": [1, 7, 16, 8, 10, 14, 1, 7, 10, 8, 0, 2, 5, 2, 0, 0, 5, 4]}, "mean_frequency_cm-1": 278, "mean_frequency_by_element_cm-1": {"Sr": 133, "Ir": 182, "O": 374}, "debye_temperature_of_the_mean_frequency_K": 533, "widest_gap_cm-1": 70, "branch_groups": [{"branches": 68, "range_cm-1": [0, 404], "kinetic_energy_percent": {"O": 48, "Sr": 35, "Ir": 17}}, {"branches": 8, "range_cm-1": [456, 571], "kinetic_energy_percent": {"O": 96}}, {"branches": 8, "range_cm-1": [641, 702], "kinetic_energy_percent": {"O": 95}}], "zero_point_energy_meV_per_atom": 51.7, "vibrational_free_energy_meV_per_atom": {"50 K": 51, "100 K": 49, "200 K": 35, "298 K": 13, "600 K": -94, "1000 K": -293}, "vibrational_entropy_J_per_K_mol_atoms": {"50 K": 2.4, "100 K": 7.7, "200 K": 17.8, "298 K": 25.5, "600 K": 41.3, "1000 K": 53.6}, "isochoric_heat_capacity_J_per_K_mol_atoms": {"50 K": 4.8, "100 K": 11.0, "200 K": 17.8, "298 K": 20.9, "600 K": 23.7, "1000 K": 24.5}, "isochoric_specific_heat_at_298_K_J_per_g_K": 0.339, "mean_on_site_force_constant_N_per_m": {"Sr": 111, "Ir": 548, "O": 159}, "rms_displacement_along_one_axis_at_298_K_Å": null, "rms_displacement_along_one_axis_at_0_K_Å": null, "rms_displacement_by_axis_at_298_K_Å": null}, "measured": ["Measured: highest zone-centre phonon 693 cm⁻¹ (layered perovskite (Ruddlesden-Popper n=1), single crystal, 50 K, Raman scattering)."], "structure": {"origin_choice": 2, "cell": {"a": 5.475, "c": 25.923}, "sites": [["Sr", "16d", 0, 0.25, 0.0504], ["Ir", "8a", 0, 0.25, 0.375], ["O", "16d", 0, 0.25, 0.2952], ["O", "16f", 0.1963, 0.4463, 0.125]], "relaxed_in": "r²SCAN", "starting_structure": "a measured one from the Crystallography Open Database"}, "ground_state": {"method": "r²SCAN", "program": "dft", "energy_above_hull_meV_per_atom": 7, "magnetic_order": "ferromagnetic", "kind_of_order_is_decided_in_this_method": false}, "notes_on_the_results": {"notes": ["No mode is imaginary at the wavevectors that were calculated. Between them the interpolation dips to 21i cm⁻¹ in a few modes, which is probably its own error. Calculated directly at q = (1/6, 1/6, 0), where it gave 21i, the lowest mode is 33 cm⁻¹.", "The zone's boundary is listed only where a wave doubles the cell. The softest mode there has 51% of its kinetic energy on Sr, 33% on Ir and 16% on O, and moves the atoms mostly perpendicular to c.", "The displacements are unsettled and may be far off, and the sums at 50 to 200 K are less sure than the rest, since they rest on the longest waves, which the interpolation makes too soft.", "It's calculated as a metal, without LO–TO splitting, so if the real crystal has a gap, the top of each band of modes may be too low.", "The forces are those of its calculated ferromagnetic order at 0 K.", "The dispersion's lines are in the reciprocal axes of the conventional cell, and run from Γ up to the wave that doubles the primitive cell. A point with * is interpolated, which is least sure for the lowest branches, and can make a real mode imaginary. Here the interpolation may well make the lowest modes too soft.", "The remaining notes are on the crystal's structure and ground state.", "The magnetic order is undecided, since the lowest states are too close to rank with confidence.", "The Ir ions lie on a symmetry axis and, by a rough count from the net moment, may have their d level partly filled. Uniform strains that split it led to no clearly lower state, but no run started from a Jahn–Teller distortion that alternates from ion to ion. So r²SCAN could have missed a gap that needs such a distortion, or an order of the orbitals or charges.", "The ground state's Fermi level lies about 0.7 eV below a gap of about 0.8 eV, with 4 holes between them for every 28 atoms.", "Spin–orbit coupling takes the ground state's largest spin moment from 0.46 to 0.09 μB."]}, "run_times": {"this_property": ["r²SCAN single point, 17 runs (28 atoms, spin-polarised): from 24 s (144 k-points) to 4.3 min (392 k-points) on 16 vCPUs (AMD EPYC), summing to 50 min.", "r²SCAN single point, 57 runs (spin-polarised): from 4.3 min (56 atoms, 196 k-points) to 9.9 min (168 atoms, 24 k-points) on 32 vCPUs (AMD EPYC), summing to 5.7 h.", "phonopy, phonon spectrum and thermal properties from given force constants (28 atoms): 3 s on 4 vCPUs (AMD EPYC).", "phonopy, phonon density of states from given force constants (28 atoms): 2 s on 4 vCPUs (AMD EPYC).", "phonopy, phonon dispersion from given force constants (28 atoms): 2 s on 4 vCPUs (AMD EPYC).", "Together these used 197 vCPU-hours."]}}